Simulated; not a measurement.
{"formula": "MnRuSb6", "space_group": "C2/m", "property": "relaxed structure and formation energy", "method": {"name": "r²SCAN+rVV10", "program": "dft"}, "notes": ["A learned potential took the relaxation's first steps, and DFT finished it. No distortion of lower symmetry was looked for, except any that an order of spins or orbitals brings, so the crystal may be unstable against one.", "The values with spin–orbit coupling rest on a further run, with no atom moved and the spins started along c. All the others leave it out.", "The hull is built from a list of measured and predicted phases of these elements, in the same method. Most of those were relaxed by a learned potential and then loosely by DFT, which in a few left the potential's cell as it was.", "In our tests the cohesive energies of 22 transition metals missed by 0.4 eV per atom on average, and a compound carries its elements' errors in proportion.", "The states at the Fermi level are averaged over about 0.1 eV.", "A label such as Sb1 counts that element's sites, in the structure's order.", "Our list of phases has no other structure of this formula, so none was compared.", "r²SCAN+rVV10 can give a metal moments that are too large, or that the real one lacks, and can choose the wrong order."], "caution": "Some of these results are doubtful; see the notes after them.", "structure": {"cell": {"a": 13.234, "b": 9.343, "c": 9.386, "beta": 134.84}, "sites": [["Mn", "4e", 0.25, 0.25, 0], ["Ru", "4f", 0.25, 0.25, 0.5], ["Sb", "4i", 0.1518, 0, 0.8012], ["Sb", "4i", 0.1539, 0, 0.484], ["Sb", "8j", 0.0063, 0.3408, 0.1591], ["Sb", "8j", 0.1585, 0.3464, 0.6531]], "relaxed_in": "r²SCAN+rVV10", "before_relaxation": {"source": "a calculated one from the Alexandria database", "space_group": "C2/m", "cell": {"a": 13.322, "b": 9.401, "c": 9.442, "beta": 134.87}, "sites": [["Mn", "4e", 0.25, 0.25, 0], ["Ru", "4f", 0.25, 0.25, 0.5], ["Sb", "4i", 0.1541, 0, 0.8057], ["Sb", "4i", 0.155, 0, 0.4854], ["Sb", "8j", 0.0044, 0.3399, 0.1592], ["Sb", "8j", 0.1599, 0.3448, 0.6563]]}}, "values": {"formation_energy_eV_per_atom": -0.156, "energy_above_hull_meV_per_atom": 15, "cohesive_energy_eV_per_atom": 3.52, "band_gap_eV": 0.0, "states_at_fermi_level_per_eV_per_atom": 0.03, "unenhanced_sommerfeld_coefficient_mJ_per_K2_per_mol_of_atoms": 0.08, "density_g_per_cm3": 7.16, "volume_Å3_per_atom": 25.72, "magnetic_order": "ferromagnetic", "kind_of_order_is_decided_in_this_method": false, "net_moment_μB_per_formula_unit": 3.02, "formation_energy_with_spin_orbit_eV_per_atom": -0.153, "band_gap_with_spin_orbit_eV": 0.0, "states_at_fermi_level_with_spin_orbit_per_eV_per_atom": 0.03, "dimensions_of_bonding": 3, "is_polar": false, "nearest_neighbours_Å": {"Ru–Sb": 2.61, "Mn–Sb": 2.68}, "neighbours": {"Mn": "6 Sb (2 at 2.68, 2 at 2.70 and 2 at 2.71 Å) [octahedron, angles 82 to 98°]", "Ru": "6 Sb at 2.61 Å [octahedron, angles 85 to 95°]", "Sb1": "2 Mn at 2.68 Å and 2 Sb at 2.87 and 3.00 Å", "Sb2": "2 Ru at 2.61 Å (127° apart) and 2 Sb at 2.87 and 3.00 Å", "Sb3": "1 Ru at 2.61 Å, 1 Mn at 2.70 Å and 2 Sb at 2.87 and 2.97 Å", "Sb4": "1 Ru at 2.61 Å, 1 Mn at 2.71 Å and 2 Sb at 2.87 and 2.98 Å"}, "lowest_mixture_of_other_formulas": [{"formula": "RuSb2", "space_group": "Pnnm", "share_of_atoms": 0.375, "formation_energy_eV_per_atom": -0.296, "structure_is_from": "the Materials Project"}, {"formula": "Sb", "share_of_atoms": 0.375}, {"formula": "MnSb", "space_group": "P6_3/mmc", "share_of_atoms": 0.25, "formation_energy_eV_per_atom": -0.24, "structure_is_from": "the Materials Project"}], "energy_above_that_mixture_meV_per_atom": 15}, "notes_on_the_results": {"notes": ["The formation energy is relative to antiferromagnetic δ-Mn (lower in r²SCAN+rVV10 than its usual form), hcp Ru and rhombohedral Sb.", "The relaxed crystal is itself among the listed phases, one from Alexandria.", "The magnetic order is undecided, since the lowest states are too close to rank with confidence.", "It has no gap, as the valence and conduction bands overlap, by at least 0.53 eV.", "With spin–orbit coupling any gap is at most 0.02 eV."], "on_the_method": {"known_error": "On compounds with a large volume per atom in our tests, it missed measured formation enthalpies by 0.06 eV per atom and volumes by 1.7% on average. Its competing phases and elements may have used any of our builds. Put on one zero, their energies agreed within 0.13 meV per atom in nine of ten, but about one magnetic run in fifty ended in another state."}}, "run_times": {"relaxation_and_ground_state": ["The learned potential PET-OMat, first guess at the structure, which DFT may not use (16 atoms): 10 s on 4 vCPUs (Intel Xeon).", "r²SCAN+rVV10 single point, 20 runs (spin-polarised): from 13 s (16 atoms, 3×3×3 k-mesh) to 2.5 min (64 atoms, 64 k-points) on 16 vCPUs (AMD EPYC), summing to 15 min.", "r²SCAN+rVV10 relaxation, 2 runs (spin-polarised): 35 s (16 atoms, 105 k-points, 6 steps) and 2.2 min (64 atoms, 24 k-points, 5 steps) on 16 vCPUs (AMD EPYC).", "r²SCAN+rVV10 single point with band energies, 3 runs (16 atoms, 256 k-points, spin-polarised): from 49 s (bands at 15 k-points) to 75 s (bands at 171 k-points) on 16 vCPUs (AMD EPYC), summing to 3.1 min.", "r²SCAN+rVV10 single point with density of states (16 atoms, 45 k-points, 360-point k-mesh for the density of states, spin-polarised): 30 s on 16 vCPUs (AMD EPYC).", "r²SCAN+rVV10+SOC single point with density of states (16 atoms, 45 k-points, 360-point k-mesh for the density of states): 12 min on 16 vCPUs (AMD EPYC).", "r²SCAN+rVV10+SOC single point with band energies (16 atoms, 45 k-points, bands at 18 k-points): 46 s on 16 vCPUs (AMD EPYC).", "Together these used 9.0 vCPU-hours."]}}